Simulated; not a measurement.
{"formula": "Ti9W4Co", "space_group": "P6_3/mmc", "property": "optical response and colour of a metal", "method": {"name": "r²SCAN", "program": "dft", "known_error": "In our tests on 21 metals, its reflectance near 633 nm missed the measured one by 4 percentage points in the median, but by 19 to 28 in copper, TiN and AuAl₂, and in an earlier test by 38 in VN."}, "notes": ["The spectrum is that of independent particles, without local fields or spin–orbit coupling. The free electrons' damping isn't calculated, but taken as 0.1 eV. The transitions between bands are smeared by 0.1 eV, and their lifetimes, which would smooth peaks and dips, are left out.", "A reflectance is a flat surface's at normal incidence, and the colour is that of its mirror reflection in daylight. They and ε are means over polarisations. The film is free-standing and has that mean ε, and the sunlight is AM1.5G. The sphere is far smaller than the wavelength, and a value for a range is a mean over photon energy. The dip is the lowest clear local minimum from 390 to 750 nm, and its place is only rough.", "The lowest plasmon is taken as the first energy at which ε₁ rises through zero with an ε₂ under 2, or under 5 if that zero is sharp. The strongest peak of energy loss can lie far higher. Over 8 eV ε₁ often grazes zero, so the plasmon can be many eV wide, and another zero could have counted. Its energy hasn't been tested against measurement.", "The remaining notes are on the crystal's structure and ground state.", "r²SCAN puts the magnetic metals Cr, Fe and Co too low in energy beside many of their compounds, so one that has been made can seem unstable, most of all where that element is among its competing phases."], "values": {"unscreened_plasma_energy_of_free_electrons_eV": 2.01, "least_unscreened_plasma_energy_over_polarisations_eV": 1.63, "polarisation_of_plasmon_and_onset": "along c", "lowest_plasmon_eV": 19.89, "interband_onset_eV": null, "reflectance_percent": {"450 nm": 55, "550 nm": 57, "633 nm": 58, "650 nm": 58}, "permittivity_at_633_nm": {"ε1": 1.5, "ε2": 27}, "dip_in_reflectance": {"wavelength_nm": 410, "reflectance_percent": 51}, "interband_ε2": {"0.5 eV": 76, "0.75 eV": 63, "1 eV": 49, "1.25 eV": 41, "1.5 eV": 34, "2 eV": 26, "3 eV": 18, "5 eV": 9.8}, "colour_CIELAB": {"L*": 80, "a*": -1, "b*": 2, "C*": 3}, "sunlight_absorbed_by_an_opaque_piece_percent": 39, "daylight_through_a_10_nm_film_percent": 17, "width_of_hyperbolic_range_eV": 0.0, "absorption_of_a_small_sphere_in_water_um2_per_um3": {"400 to 700 nm": 12, "700 to 1350 nm": 3.9}, "mean_interband_ε2_from_800_to_2500_nm": 51}, "structure": {"cell": {"a": 8.211, "c": 8.087}, "sites": [["Ti", "6h", 0.54, 0.08, 0.25], ["Ti", "12k", 0.2037, 0.4074, 0.0604], ["W", "2a", 0, 0, 0], ["W", "6h", 0.883, 0.766, 0.25], ["Co", "2c", "1/3", "2/3", 0.25]], "relaxed_in": "r²SCAN", "starting_structure": "a guess, made by putting other elements into a known structure and scaling its cell"}, "ground_state": {"method": "r²SCAN", "program": "dft", "energy_above_hull_meV_per_atom": 70, "magnetic_order": "none"}, "notes_on_the_results": {"notes": ["The free electrons' plasma energy is 2.01 eV (1.6 across c and 2.6 along c). The plasmon is given for light polarised along c, where the crystal conducts best. That polarisation's ε₁ first rises through zero at 0.55 eV, but with an ε₂ of 60 that is too damped to count as a plasmon. The lowest zero that is sharp, or has little loss, is the plasmon at 19.89 eV.", "For light polarised along c, the ε₂ of the transitions between bands is already over 1 at 0.3 eV, the lowest energy that is looked at, so no onset is given. A clear window, in which it stays under 1 just above the plasmon, is looked for only where the plasmon lies under 5 eV.", "At 633 nm, by axis, ε is −0.79 + 28i across c and 6.1 + 24i along c. Depending on the polarisation, it reflects 60% across c and 54% along c, a contrast of 6 points.", "The absorption of a small sphere of it in water has no strong, clear peak between 0.5 and 5 eV, but rises to 49 μm² per μm³ by 5 eV. The sphere's plasmon needs ε₁ near −3.5 and a small ε₂.", "From 1.83 eV to 2.59 eV, ε₁ is negative for one polarisation and positive for another, and that is the widest of several such stretches. But to count as hyperbolic it has to be larger in size than ε₂ in both, and no such range is 0.05 eV wide. Within that stretch it comes nearest at 2.44 eV, where ε is −3.0 + 22i across c and 4.0 + 30i along c."]}, "run_times": {"this_property": ["r²SCAN single point with independent-particle optics (28 atoms, 162 k-points, 464 bands, k·p interpolation between the k-points): 2.0 min on 16 vCPUs (Intel Xeon)."]}}